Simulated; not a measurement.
{"formula": "Mg2GaGe", "space_group": "Amm2", "property": "relaxed structure and formation energy", "method": {"name": "r²SCAN", "program": "dft", "known_error": "On alloys and other crystals with few anions or none in our tests, it missed measured formation enthalpies by 0.05 eV per atom and volumes by 1.5% on average. Its competing phases and elements may have used any of our builds. Put on one zero, their energies agreed within 0.13 meV per atom in nine of ten, but about one magnetic run in fifty ended in another state."}, "notes": ["A learned potential took the relaxation's first steps, and DFT finished it. No distortion of lower symmetry was looked for, except any that an order of spins or orbitals brings, so the crystal may be unstable against one.", "The hull is built from a list of measured and predicted phases of these elements, in the same method. Most of those were relaxed by a learned potential and then loosely by DFT, which in a few left the potential's cell as it was.", "The states at the Fermi level are averaged over about 0.1 eV.", "A label such as Mg1 counts that element's sites, in the structure's order.", "The formation energy is relative to hcp Mg, α-Ga and diamond Ge.", "Our list of phases has no other structure of this formula, so none was compared."], "values": {"formation_energy_eV_per_atom": -0.192, "energy_above_hull_meV_per_atom": 72, "cohesive_energy_eV_per_atom": 2.73, "band_gap_eV": 0.0, "states_at_fermi_level_per_eV_per_atom": 0.16, "unenhanced_sommerfeld_coefficient_mJ_per_K2_per_mol_of_atoms": 0.38, "density_g_per_cm3": 4.02, "volume_Å3_per_atom": 19.7, "magnetic_order": "none", "dimensions_of_bonding": 3, "is_polar": true, "nearest_neighbours_Å": {"Ga–Ge": 2.54, "Mg–Ga": 2.7, "Mg–Ge": 2.71}, "neighbours": {"Mg1": "3 Ga (1 at 2.70 and 2 at 2.94 Å), 4 Ge at 2.92 Å and 2 Mg at 3.27 Å", "Mg2": "3 Ge (1 at 2.71 and 2 at 2.93 Å), 4 Ga at 2.91 Å and 2 Mg at 3.27 Å", "Ga": "2 Ge at 2.54 Å and 7 Mg (1 at 2.70, 4 at 2.91 and 2 at 2.94 Å)", "Ge": "2 Ga at 2.54 Å and 7 Mg (1 at 2.71, 4 at 2.92 and 2 at 2.93 Å)"}, "shortest_distances_of_other_pairs_Å": {"Ga–Ga": 3.98, "Ge–Ge": 3.98}, "lowest_mixture_of_other_formulas": [{"formula": "Mg2Ge", "space_group": "Fm-3m", "share_of_atoms": 0.75, "formation_energy_eV_per_atom": -0.351, "structure_is_from": "the Materials Project"}, {"formula": "Ga", "share_of_atoms": 0.25}], "energy_above_that_mixture_meV_per_atom": 72}, "structure": {"cell": {"a": 3.981, "b": 4.135, "c": 9.574}, "sites": [["Mg", "2a", 0, 0, 0], ["Mg", "2b", 0.5, 0, 0.2707], ["Ga", "2a", 0, 0, 0.7183], ["Ge", "2b", 0.5, 0, 0.554]], "relaxed_in": "r²SCAN", "before_relaxation": {"source": "a guess, made by putting other elements into a structure that a learned potential had relaxed, and scaling its cell", "space_group": "Amm2", "cell": {"a": 3.791, "b": 4.082, "c": 10.109}, "sites": [["Mg", "2a", 0, 0, 0], ["Mg", "2b", 0.5, 0, 0.2791], ["Ga", "2a", 0, 0, 0.71], ["Ge", "2b", 0.5, 0, 0.5683]]}}, "notes_on_the_results": {"notes": ["No moments survive from a start with parallel spins."]}, "run_times": {"relaxation_and_ground_state": ["The learned potential PET-MAD, first guess at the structure, which DFT may not use (4 atoms): 7 s on 4 vCPUs (AMD EPYC).", "r²SCAN single point, 3 runs (4 atoms): from 6 s (420 k-points, light settings) to 8 s (420 k-points, spin-polarised, light settings) on 4 vCPUs (AMD EPYC), summing to 22 s.", "r²SCAN relaxation (4 atoms, 504 k-points, 6 steps): 18 s on 4 vCPUs (AMD EPYC).", "r²SCAN relaxation (4 atoms, 2,646 k-points, 6 steps): 21 s on 16 vCPUs (AMD EPYC).", "r²SCAN single point with band energies (4 atoms, 576 k-points, bands at 424 k-points): 18 s on 4 vCPUs (AMD EPYC).", "Together these used 9.9 vCPU-minutes."]}}